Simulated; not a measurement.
{"formula": "C14H12CaN2O10", "space_group": "P-1", "property": "orbital make-up of the electronic states", "method": {"name": "r²SCAN+rVV10, with Löwdin's projections of the states", "program": "our DFT code", "known_error": "In our tests on 61 crystals, our DFT code and VASP agreed within 0.05 eV on a centre and 1 point on a share nine times in ten, but another choice of orbitals often changes a share by 10 to 60% of itself, and typically moves a centre by 0.1 eV, or by 0.3 for an early metal's d and 0.7 for a metal's p."}, "notes": ["Our DFT code projects the states on free atoms' orbitals, made orthogonal by Löwdin's method, and our own script averages over energy, so counts and shares are approximate.", "A shell's centre is the mean energy of the middle 80% of its filled states, over all its element's atoms, and its marks are the means around their 10% and 90% points. Its count includes its share of the bonds, so a formally empty shell has one too.", "What a shell has below the lowest energy that is counted, as in the 2s bands of N, O and F, is left out, so its count can be short.", "Energies are from the valence-band top, and states are counted down to −12 eV. A shell may have gaps between its marks, so its centre is a mean and needn't be a level. Weight in a distant band can pull a mark far out, and the centre too.", "The shares of the highest filled and the lowest empty state are means over any states that are degenerate with them. Those within 0.3 eV can differ, since a flatter band nearby can outweigh that state.", "The rest of the states lies in shells that aren't named, such as most elements' outer s, or in no orbital, as between the atoms. Most metals' empty p shells aren't projected on, so their neighbours' counts and shares take in part of that weight.", "The empty d shell of Ca is projected on for the shares, and not for the counts.", "The d shell of Ca is wide enough to take in part of the neighbours' states, so its weight in the filled states can be too high.", "The remaining notes are on the crystal's structure and ground state.", "The gap in r²SCAN+rVV10 is typically 20 to 30% too narrow, by our tests."], "structure": {"cell": {"a": 7.627, "b": 10.001, "c": 10.998, "alpha": 82.48, "beta": 83.14, "gamma": 90.43}, "sites": [["Ca", "2i", 0.2419, 0.4767, 0.041], ["C", "2i", -0.0019, 0.198, 0.5816], ["C", "2i", 0.0255, 0.2455, 0.6913], ["C", "2i", 0.0691, 0.2671, 0.4678], ["C", "2i", 0.125, 0.3635, 0.6894], ["C", "2i", 0.1588, 0.406, 0.8109], ["C", "2i", 0.1688, 0.3845, 0.464], ["C", "2i", 0.1948, 0.4307, 0.5745], ["C", "2i", 0.384, 0.7201, 0.8977], ["C", "2i", 0.3824, 0.9763, 0.8407], ["C", "2i", 0.3982, 0.0428, 0.373], ["C", "2i", 0.4259, 0.0922, 0.7581], ["C", "2i", 0.4445, 0.8497, 0.819], ["C", "2i", 0.4434, 0.1575, 0.2893], ["C", "2i", 0.4641, 0.9179, 0.3501], ["O", "2i", 0.0321, 0.4485, 0.8775], ["O", "2i", 0.1017, 0.2681, 0.1413], ["O", "2i", 0.1776, 0.0874, 0.96], ["O", "2i", 0.2215, 0.6993, 0.9293], ["O", "2i", 0.2792, 0.6154, 0.6605], ["O", "2i", 0.3095, 0.3876, 0.8448], ["O", "2i", 0.3091, 0.9177, 0.0506], ["O", "2i", 0.3372, 0.5812, 0.2037], ["O", "2i", 0.3758, 0.6044, 0.4689], ["O", "2i", 0.4979, 0.6343, 0.9242], ["N", "2i", 0.2813, 0.9936, 0.9586], ["N", "2i", 0.2911, 0.5587, 0.5677], ["H", "2i", 0.0234, 0.7273, 0.8723], ["H", "2i", 0.0275, 0.8102, 0.2202], ["H", "2i", 0.0465, 0.2317, 0.3818], ["H", "2i", 0.0798, 0.8939, 0.4144], ["H", "2i", 0.1434, 0.1912, 0.1017], ["H", "2i", 0.2239, 0.4423, 0.3773], ["H", "2i", 0.2846, 0.6599, 0.2332], ["H", "2i", 0.313, 0.0515, 0.4577], ["H", "2i", 0.3793, 0.1886, 0.782], ["H", "2i", 0.3961, 0.2554, 0.3079], ["H", "2i", 0.4293, 0.8281, 0.4153], ["H", "2i", 0.4654, 0.5942, 0.1998]], "relaxed_in": "r²SCAN+rVV10", "starting_structure": "a measured one from the Crystallography Open Database"}, "values": {"filled_shells": {"C 2p": {"electrons_per_atom": 2.6, "centre_eV": -4.38, "lower_mark_eV": -9.1, "upper_mark_eV": -0.7}, "O 2p": {"electrons_per_atom": 4.7, "centre_eV": -3.02, "lower_mark_eV": -7.5, "upper_mark_eV": -0.6}, "N 2p": {"electrons_per_atom": 1.8, "centre_eV": -7.5, "lower_mark_eV": -8.3, "upper_mark_eV": -6.1}, "H 1s": {"electrons_per_atom": 0.6, "centre_eV": -5.53, "lower_mark_eV": -8.9, "upper_mark_eV": -3.0}}, "shares_within_0.3_eV_of_the_valence_band_top_percent": {"O 2p": 58, "C 2p": 39, "Ca 3d": 1, "the rest": 1}, "shares_within_0.3_eV_of_the_conduction_band_bottom_percent": {"O 2p": 43, "C 2p": 27, "N 2p": 26, "the rest": 3}, "shares_of_the_highest_filled_state_percent": {"O 2p": 66, "C 2p": 32, "the rest": 1}, "shares_of_the_lowest_empty_state_percent": {"O 2p": 41, "C 2p": 32, "N 2p": 24, "the rest": 3}}, "ground_state": {"method": "r²SCAN+rVV10", "program": "our DFT code", "energy_above_hull_meV_per_atom": 357, "magnetic_order": "none"}, "run_times": {"this_property": ["Our DFT code, r²SCAN+rVV10 single point with density of states, 2 runs (78 atoms, 36 k-points, 240-point k-mesh for the density of states): 4.6 to 5.3 min each on 16 vCPUs (AMD EPYC).", "Of these, the runs added for the analysis of the shells (methods run: r²SCAN+rVV10) used 85 vCPU-minutes.", "Of these, the runs added for the analysis of the band edges (methods run: r²SCAN+rVV10) used 74 vCPU-minutes.", "A calculation may also rest on runs that weren't added for it."]}}